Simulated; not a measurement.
{"formula": "CaMn2P2", "space_group": "P-3m1", "property": "Bader charges", "method": {"name": "r²SCAN, with Bader's analysis of the density", "program": "our DFT code", "known_error": "In our tests on over 100 crystals, our DFT code's and VASP's mean charges of an element differed by 0.01 e in the median, and by about 0.3 e at most, in perchlorates, where our DFT code's match a calculation with all the electrons."}, "notes": ["A Bader charge is not an oxidation state: in a salt it's usually smaller, and in an alloy it also counts how the atoms share the space.", "Our own script averages the atoms' charges, and gives any maximum of the density on a bond between two like atoms of a non-metal or metalloid to those atoms.", "The remaining notes are on the crystal's structure and ground state.", "r²SCAN can choose the wrong magnetic order, or give one to a crystal that really has none."], "caution": "The crystal's structure or ground state is in some doubt; see the notes after the results.", "values": {"mean_charges_e": {"Ca": 1.45, "Mn": 0.89, "P": -1.61}, "mean_basin_volumes_Å3": {"Ca": 13.6, "Mn": 13.6, "P": 28.2}}, "structure": {"cell": {"a": 4.049, "c": 6.835}, "sites": [["Ca", "1a", 0, 0, 0], ["Mn", "2d", "1/3", "2/3", 0.3738], ["P", "2d", "1/3", "2/3", 0.734]], "relaxed_in": "r²SCAN", "starting_structure": "a calculated one from the Materials Project"}, "ground_state": {"method": "r²SCAN", "program": "our DFT code", "energy_above_hull_meV_per_atom": 0, "magnetic_order": "antiferromagnetic"}, "notes_on_the_results": {"notes": ["The remaining notes are on the crystal's structure and ground state.", "In its magnetic order, a distortion strains the crystal by up to 0.3% and shifts atoms by up to 0.03 Å, which is averaged out in the structure that is given.", "Without a U, the gap in r²SCAN of a compound with moments on an open d shell can be several times too narrow."]}, "run_times": {"this_property": ["Our DFT code, r²SCAN single point with Bader charges (20 atoms, 144 k-points, spin-polarised): 25 s on 16 vCPUs (AMD EPYC)."]}}